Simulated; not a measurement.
{"reaction": "AlMe2(nBu) → AlHMe2 + C4H8", "what": "β-Hydride elimination from nBu in butyldimethylaluminium, in the gas", "ligands": {"Me": "methyl", "nBu": "butyl"}, "about": "Each species is calculated as one uncharged molecule in vacuum, in its lowest form found, whatever its form in a real solid, liquid or vapour. Molecules are chosen to fill series, and some have never been made.", "series": ["β-Hydride elimination from nBu in MMe2(nBu), in the gas", "β-Hydride elimination from X in AlMe2X, in the gas"], "method": {"program": "The DFT code, in Gaussian basis sets, with all electrons and scalar relativity (X2C).", "structures": "Shapes, conformers and spins were searched with the learned potential OrbMol-v2. The lowest few of each spin were then relaxed in PBE0-D3(BJ), which also gave the harmonic vibrations. That used x2c-TZVPPall on C and H, and the energies' basis on other atoms.", "energies": "Single points on those structures, each with a search for lower electronic states, in x2c-TZVPPall (quadruple zeta from K on) with added diffuse functions, and with no counterpoise correction. Open shells are unrestricted, and so is a singlet where that lowers it. Each species has the spin that is lowest in ωB97M-V, which is the main method. ωB97M(2) is a double hybrid.", "CCSD(T)": "On restricted Hartree–Fock orbitals, in x2c-TZVPPall, plus MP2's change on going to x2c-QZVPPall with added diffuse functions. Hf to Hg instead have cc-pwCVTZ-PP and cc-pwCVQZ-PP, with core potentials. The valence is correlated, with any shells just under it, and the rest is frozen. It isn't extrapolated to a complete basis.", "thermal_terms": "An ideal gas at 1 bar, of rigid rotors with PBE0-D3(BJ)'s unscaled harmonic vibrations. The entropy of modes under about 100 cm⁻¹ is damped by Grimme's formula. Only one conformer counts, so entropies and free energies of floppy molecules are rough. All the methods share these terms, and the spin–orbit shift.", "charges_and_bond_orders": "Intrinsic charges and spin populations come from the DFT code's own form of intrinsic atomic orbitals, and bond orders are Wiberg–Mayer indices in similar orbitals.", "spin_orbit_coupling": "Only degenerate radicals' first-order lowering is counted, from their PBE0 orbitals, or for a free atom from the DFT code's built-in PBE atom."}, "check_against_measurements": "This kind of step is unchecked, as the check had no such case. On 16 measured enthalpies of reductive elimination (of H2, CH4, SiH4 or a halogen, mostly from groups 13 and 14), ωB97M-V is off by a mean of 11 kJ/mol (3.7%), and passes the marks that were set beforehand.", "check_of_the_search": "Of 139 random reactions that were searched again, with 2.5 times the effort and other random starts, 0 of 263 species and 2 of 32 saddles came out over 4 kJ/mol lower. The largest fall in a barrier was 41 kJ/mol (13%). The reaction enthalpies moved by a mean of 0.1 kJ/mol (0.04%). That leaves out 1 whose repeat hadn't ended.", "products_less_reactants": {"enthalpy_at_298_K_kJ_per_mol": {"ωB97M-V": 118.5, "PBE0-D3(BJ)": 129.1, "r²SCAN-D4": 121.1, "ωB97M(2)": 116.2, "CCSD(T)": 112.3}, "agreement": "The 5 values agree on its sign. They span 17 kJ/mol, or 14% of ωB97M-V's.", "its_parts_kJ_per_mol": {"ωB97M-V electronic energy": 134.7, "spin–orbit shift": 0.0, "PBE0-D3(BJ) zero-point energy": -18.5, "heating to 298 K": 2.3}, "PBE0-D3(BJ)_entropy_at_298_K_J_per_mol_K": 173, "ωB97M-V_Gibbs_energy_at_1_bar_kJ_per_mol": {"298 K": 67, "500 K": 31, "700 K": -5}, "D3(BJ)_dispersion's_part_of_PBE0's_value_kJ_per_mol": 15.0}, "barrier": {"path": "One step, in the reactant's spin, in which a hydrogen moves from the ligand's β carbon to the centre, through a four-membered ring. No other mechanism was searched, and one may be faster.", "search": "It's the lowest found in 24 tries with the learned potential OrbMol-v2, refined in PBE0-D3(BJ). Only the potential's own saddle, which lies close by, was followed downhill to both sides.", "check_against_measurements": "A check on 9 measured activation energies (of β-hydride elimination from alkyls of B, Al and Ga, and of the decay of SiH4, Si2H6 and GeH4) missed its marks, as only 5 gave a saddle in PBE0. With ωB97M-V added for such saddles, 9 of the same cases give one, and ωB97M-V is off by a mean of 10 kJ/mol (6.3%), and most on Si2H6, whose saddle lies under its products. Its changes between like molecules are 83% off, and too few are clear for a verdict.", "from_the_separate_reactants_to_the_saddle_without_tunnelling": {"enthalpy_at_298_K_kJ_per_mol": {"ωB97M-V": 120.1, "PBE0-D3(BJ)": 113.1, "r²SCAN-D4": 100.9, "ωB97M(2)": 122.4, "CCSD(T)": 121.3}, "agreement": "The 5 values agree on its sign. They span 22 kJ/mol, or 18% of ωB97M-V's.", "its_parts_kJ_per_mol": {"ωB97M-V electronic energy": 133.0, "spin–orbit shift": 0.0, "PBE0-D3(BJ) zero-point energy": -11.7, "heating to 298 K": -1.1}, "PBE0-D3(BJ)_entropy_at_298_K_J_per_mol_K": -8, "ωB97M-V_Gibbs_energy_at_1_bar_kJ_per_mol": {"298 K": 122, "500 K": 123, "700 K": 123}, "D3(BJ)_dispersion's_part_of_PBE0's_value_kJ_per_mol": 1.3}, "saddle_in_PBE0-D3(BJ)": {"imaginary_wavenumber_cm⁻¹": 582, "breaking": [{"bond": "C–H", "length_Å": 1.781, "order": 0.25}, {"bond": "Al–C", "length_Å": 2.136, "order": 0.43}], "forming": [{"bond": "Al–H", "length_Å": 1.665, "order": 0.56}], "moving_hydrogen's_intrinsic_charge_e": -0.18, "centre's_intrinsic_charge_e": 0.97, "atoms_Å": "Al 0.000 0.000 0.000; C -0.750 -0.808 1.625; H -0.118 -0.613 2.496; H -1.746 -0.416 1.846; H -0.843 -1.893 1.525; C 1.765 -0.356 -0.788; H 1.866 -1.408 -1.069; H 2.568 -0.130 -0.081; H 1.945 0.238 -1.688; C -1.665 1.407 -3.371; C -0.826 2.131 -2.337; C -1.128 1.799 -0.908; C -0.250 2.118 0.128; H -1.451 1.782 -4.373; H -1.465 0.336 -3.355; H -2.732 1.551 -3.183; H -0.994 3.213 -2.419; H 0.240 1.982 -2.523; H -1.154 0.042 -1.200; H -2.181 1.693 -0.665; H -0.641 2.311 1.119; H 0.714 2.548 -0.118"}}, "rates": {"method": "Transition-state theory for this one path, with no tunnelling or recrossing. It's capped where the step or its reverse would outrun the collisions of hard spheres 5 Å across. It's the forward rate alone, in the high-pressure limit, so a small molecule at a reactor's pressure can be far slower, and a surface far faster. The rates aren't checked against measurements, and an error of 10 kJ/mol changes one 8-fold at 300 °C. The methods share their entropies, whose error can be tenfold too, and isn't in the spread.", "200 °C": {"log10_of_the_rate_per_s": {"ωB97M-V": -0.6, "PBE0-D3(BJ)": 0.2, "r²SCAN-D4": 1.5, "ωB97M(2)": -0.8, "CCSD(T)": -0.7}, "spread_across_methods_in_powers_of_ten": 2.4, "in_ωB97M-V": {"set_by": "the saddle", "ΔH_kJ_per_mol": 120, "log10_of_the_prefactor_of_exp(−ΔH/RT)_per_s": 12.7}}, "300 °C": {"log10_of_the_rate_per_s": {"ωB97M-V": 1.9, "PBE0-D3(BJ)": 2.5, "r²SCAN-D4": 3.6, "ωB97M(2)": 1.6, "CCSD(T)": 1.7}, "spread_across_methods_in_powers_of_ten": 2.0, "in_ωB97M-V": {"set_by": "the saddle", "ΔH_kJ_per_mol": 120, "log10_of_the_prefactor_of_exp(−ΔH/RT)_per_s": 12.8}}, "400 °C": {"log10_of_the_rate_per_s": {"ωB97M-V": 3.6, "PBE0-D3(BJ)": 4.1, "r²SCAN-D4": 5.1, "ωB97M(2)": 3.4, "CCSD(T)": 3.5}, "spread_across_methods_in_powers_of_ten": 1.7, "in_ωB97M-V": {"set_by": "the saddle", "ΔH_kJ_per_mol": 120, "log10_of_the_prefactor_of_exp(−ΔH/RT)_per_s": 12.9}}}, "species": [{"species": "AlMe2(nBu)", "name": "butyldimethylaluminium", "formula": "C6H15Al", "spin": "singlet", "starts_relaxed": {"by the learned potential": 40, "by DFT, until clearly higher": 3}, "in_PBE0-D3(BJ)": {"bonds_to_the_centre": [{"ligand": "Me", "count": 2, "distances_Å": {"Al–C": 1.962}, "bond_order": 0.82, "relaxed_force_constant_N_per_m": 221, "ligand's_intrinsic_charge_e": -0.39}, {"ligand": "nBu", "count": 1, "distances_Å": {"Al–C": 1.97}, "bond_order": 0.8, "relaxed_force_constant_N_per_m": 216, "ligand's_intrinsic_charge_e": -0.33}], "angles_degrees": {"C–Al–C": [119, 121]}, "centre's_charge_e": {"intrinsic": 1.12, "Bader": 2.3}, "dipole_moment_D": 0.9, "highest_filled_level_eV": -6.96, "orbital_gap_eV": 6.67, "zero_point_energy_kJ_per_mol": 505.6, "entropy_at_298_K_J_per_mol_K": 436, "strongest_harmonic_infrared_bands_[cm⁻¹,km/mol]": [[681, 85], [722, 109], [746, 138], [1215, 70], [3053, 54]], "atoms_Å": "Al 0.000 0.000 0.000; C 1.611 -0.823 -0.760; H 1.444 -1.858 -1.071; H 2.013 -0.273 -1.614; H 2.403 -0.854 -0.002; C -1.131 -1.055 1.206; H -0.629 -1.204 2.169; H -1.333 -2.054 0.808; H -2.092 -0.579 1.418; C -1.878 0.102 -2.170; C -2.093 1.605 -2.098; C -1.800 2.196 -0.724; C -0.374 1.919 -0.241; H -2.248 -0.322 -3.105; H -0.809 -0.165 -2.155; H -2.392 -0.418 -1.355; H -3.128 1.828 -2.372; H -1.465 2.096 -2.848; H -2.519 1.780 -0.008; H -2.001 3.273 -0.758; H -0.213 2.430 0.716; H 0.346 2.365 -0.939"}}, {"species": "AlHMe2", "name": "hydridodimethylaluminium (DMAH)", "formula": "C2H7Al", "spin": "singlet", "starts_relaxed": {"by the learned potential": 16, "by DFT, until clearly higher": 1}, "in_PBE0-D3(BJ)": {"bonds_to_the_centre": [{"ligand": "H", "count": 1, "distances_Å": {"Al–H": 1.593}, "bond_order": 0.9, "relaxed_force_constant_N_per_m": 203, "ligand's_intrinsic_charge_e": -0.25}, {"ligand": "Me", "count": 2, "distances_Å": {"Al–C": 1.953}, "bond_order": 0.84, "relaxed_force_constant_N_per_m": 229, "ligand's_intrinsic_charge_e": -0.39}], "angles_degrees": {"C–Al–C": [121], "C–Al–H": [119, 120]}, "centre's_charge_e": {"intrinsic": 1.03, "Bader": 2.27}, "dipole_moment_D": 0.67, "highest_filled_level_eV": -7.76, "orbital_gap_eV": 6.87, "zero_point_energy_kJ_per_mol": 201.6, "entropy_at_298_K_J_per_mol_K": 316, "strongest_harmonic_infrared_bands_[cm⁻¹,km/mol]": [[710, 130], [740, 80], [776, 264], [1216, 54], [1884, 245]], "atoms_Å": "Al 0.000 0.000 0.000; H -1.112 -0.915 -0.681; C -0.494 1.126 1.518; H -1.527 1.475 1.458; H 0.158 1.996 1.629; H -0.413 0.551 2.447; C 1.837 -0.031 -0.665; H 2.546 -0.225 0.146; H 2.001 -0.779 -1.443; H 2.112 0.944 -1.080"}}, {"species": "C4H8", "name": "1-butene", "formula": "C4H8", "smiles": "C=CCC", "spin": "singlet"}], "run_times": ["search over shapes, conformers and spins, with the learned potential OrbMol-v2, 3 runs (10 to 22 atoms): 14 to 234 s each on 4 vCPUs (AMD EPYC).", "PBE0-D3(BJ) relaxations and vibrations, in the DFT code (22 atoms): 144 s on 8 vCPUs (AMD EPYC).", "single points in four functionals, with PBE0's charges and bond orders, in the DFT code, 2 runs (22 atoms): 111 to 116 s each on 8 vCPUs (AMD EPYC).", "PBE0-D3(BJ) relaxations and vibrations, in the DFT code, 2 runs (10 to 12 atoms): 19 to 38 s each on 4 vCPUs (AMD EPYC).", "single points in four functionals, with PBE0's charges and bond orders, in the DFT code, 2 runs (10 to 12 atoms): 32 to 33 s each on 4 vCPUs (AMD EPYC).", "CCSD(T) in a triple-zeta basis, and MP2 in a quadruple-zeta one, in the DFT code, 2 runs (22 atoms): 336 to 515 s each on 16 vCPUs (AMD EPYC).", "CCSD(T) in a triple-zeta basis, and MP2 in a quadruple-zeta one, in the DFT code, 2 runs (10 to 12 atoms): 8 to 26 s each on 8 vCPUs (AMD EPYC).", "search for the saddle point, with the learned potential OrbMol-v2 (22 atoms): 308 s on 4 vCPUs (AMD EPYC).", "PBE0-D3(BJ) saddle search and vibrations, in the DFT code (22 atoms): 108 s on 8 vCPUs (AMD EPYC)."]}